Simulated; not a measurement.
{"material": "amorphous B₀.₈La₀.₂O₁.₅ on GaN", "family": "amorphous insulators on GaN and silicon carbide", "design": {"channel": "GaN", "host": "B", "guest": "La", "share": 0.2, "nitrogen": 0}, "what": "one periodic stack of amorphous B₀.₈La₀.₂O₁.₅ and GaN(0001), with two interfaces", "formula": "Ga120La10B40H18N120O84", "method": "Quenched from the melt with the learned potential PET-MAD, and partly relaxed in r²SCAN with the channel's inner planes held. The barriers use this stack's line-up, HSE06 edges for the channel, and dielectric-dependent PBE0 edges for the vibrating glass. The channel is two mirrored halves, whose backs are capped with hydrogen and face each other across a gap.", "check_against_measurements": {"summary": "Barriers for holes were compared with 18 photoemission values from three groups, mostly of simple oxides on GaN. A change of insulator within one group's values was 0.63 eV off, against 1.03 eV for predicting no change, but among the metal oxides alone it was hardly better than predicting no change. Barriers for electrons failed the same check (1.6 eV off, no better than no change), and oxynitrides, the interface's own dipole and the other properties are unchecked.", "properties": {"barrier for holes": {"bar": "missed, with an error in a change of 0.63 eV, where 0.5 was allowed and predicting no change gives 1.03", "least_change_taken_as_resolved": "0.65 eV"}}, "failed": {"barrier for electrons": "an error in a change of 1.63 eV, against a bar of 0.50 and 1.60 for predicting no change"}}, "known_limit": "Against 12 measured cases on GaN and SiC, ten of this method's conduction edges were within about 0.8 eV, as often high as low. MgO's was about 3 eV too low, and that of an oxide of Al and Ti 1.5 eV too high. So a change in the barrier for electrons between insulators was no better than predicting none.", "caveats": ["By our own rule, a cell is partly crystallised if its cations' strongest Bragg peak is over half a perfect crystal's. Glassy ones have 0.15 to 0.4 of it, and some lie between.", "The hybrid's gaps of these glasses can miss those of real films by about 2 eV either way. Silica's is 9.9 eV against a measured 8.9 (Afanas'ev and Stesmans, 2000), and MgO's barriers on GaN are 2.3 eV for holes and 0.1 for electrons, against a measured 1.2 and 2.8 (Supardan and colleagues, 2019)."], "quench_ps": 14.4, "partly_crystallised": false, "strongest_bragg_peak_of_the_cations": 0.135, "barriers_ev": {"electrons": 3.41, "holes": 1.518}, "r2scan_gap_at_one_k_point_ev": 2.268, "largest_force_left_ev_angstrom": 0.11, "structure_from_learned_potential": {"lattice_angstrom": [[9.567, 5.524, 0.0], [-9.567, 5.524, 0.0], [0.0, 0.0, 47.402]], "sites_fractional": [["Ga", 0.9993, 0.496, 0.5927], ["Ga", 0.1622, 0.826, 0.5925], ["Ga", 0.994, 0.9974, 0.5918], ["Ga", 0.1685, 0.3307, 0.5939], ["Ga", 0.3278, 0.668, 0.5925], ["Ga", 0.3349, 0.164, 0.5902], ["Ga", 0.5022, 0.5187, 0.5919], ["Ga", 0.6661, 0.8365, 0.5888], ["Ga", 0.4965, 0.9964, 0.5914], ["Ga", 0.6571, 0.3373, 0.5908], ["Ga", 0.831, 0.6638, 0.5917], ["Ga", 0.8276, 0.1708, 0.5899], ["N", 0.1596, 0.6607, 0.5774], ["N", 0.3289, 0.9935, 0.5783], ["N", 0.1655, 0.1625, 0.5794], ["N", 0.3286, 0.5006, 0.5793], ["N", 0.4964, 0.8293, 0.5774], ["N", 0.4959, 0.3439, 0.5782], ["N", 0.6715, 0.6722, 0.5767], ["N", 0.831, 0.0058, 0.5775], ["N", 0.6597, 0.1716, 0.5782], ["N", 0.8313, 0.4959, 0.5791], ["N", 0.9975, 0.8317, 0.5794], ["N", 0.0026, 0.3312, 0.5787], ["Ga", 0.1658, 0.6656, 0.5371], ["Ga", 0.3325, 0.9982, 0.5371], ["Ga", 0.1664, 0.1666, 0.5376], ["Ga", 0.3324, 0.5001, 0.5378], ["Ga", 0.4988, 0.8321, 0.5367], ["Ga", 0.4997, 0.3354, 0.5369], ["Ga", 0.6673, 0.6667, 0.5363], ["Ga", 0.8333, 0.0009, 0.5366], ["Ga", 0.6654, 0.1673, 0.5369], ["Ga", 0.8338, 0.4995, 0.5374], ["Ga", 1.0, 0.8329, 0.5376], ["Ga", 0.0015, 0.3339, 0.5375], ["N", 0.0, 0.5, 0.5236], ["N", 0.1667, 0.8333, 0.5236], ["N", 0.0, 0.0, 0.5236], ["N", 0.1667, 0.3333, 0.5236], ["N", 0.3333, 0.6667, 0.5236], ["N", 0.3333, 0.1667, 0.5236], ["N", 0.5, 0.5, 0.5236], ["N", 0.6667, 0.8333, 0.5236], ["N", 0.5, 0.0, 0.5236], ["N", 0.6667, 0.3333, 0.5236], ["N", 0.8333, 0.6667, 0.5236], ["N", 0.8333, 0.1667, 0.5236], ["Ga", 0.0, 0.5, 0.4823], ["Ga", 0.1667, 0.8333, 0.4823], ["Ga", 0.0, 0.0, 0.4823], ["Ga", 0.1667, 0.3333, 0.4823], ["Ga", 0.3333, 0.6667, 0.4823], ["Ga", 0.3333, 0.1667, 0.4823], ["Ga", 0.5, 0.5, 0.4823], ["Ga", 0.6667, 0.8333, 0.4823], ["Ga", 0.5, 0.0, 0.4823], ["Ga", 0.6667, 0.3333, 0.4823], ["Ga", 0.8333, 0.6667, 0.4823], ["Ga", 0.8333, 0.1667, 0.4823], ["N", 0.1667, 0.6667, 0.4688], ["N", 0.3333, 1.0, 0.4688], ["N", 0.1667, 0.1667, 0.4688], ["N", 0.3333, 0.5, 0.4688], ["N", 0.5, 0.8333, 0.4688], ["N", 0.5, 0.3333, 0.4688], ["N", 0.6667, 0.6667, 0.4688], ["N", 0.8333, 1.0, 0.4688], ["N", 0.6667, 0.1667, 0.4688], ["N", 0.8333, 0.5, 0.4688], ["N", 0.0, 0.8333, 0.4688], ["N", 1.0, 0.3333, 0.4688], ["Ga", 0.1667, 0.6667, 0.4275], ["Ga", 0.3333, 1.0, 0.4275], ["Ga", 0.1667, 0.1667, 0.4275], ["Ga", 0.3333, 0.5, 0.4275], ["Ga", 0.5, 0.8333, 0.4275], ["Ga", 0.5, 0.3333, 0.4275], ["Ga", 0.6667, 0.6667, 0.4275], ["Ga", 0.8333, 1.0, 0.4275], ["Ga", 0.6667, 0.1667, 0.4275], ["Ga", 0.8333, 0.5, 0.4275], ["Ga", 0.0, 0.8333, 0.4275], ["Ga", 1.0, 0.3333, 0.4275], ["N", 0.0, 0.5, 0.414], ["N", 0.1667, 0.8333, 0.414], ["N", 0.0, 0.0, 0.414], ["N", 0.1667, 0.3333, 0.414], ["N", 0.3333, 0.6667, 0.414], ["N", 0.3333, 0.1667, 0.414], ["N", 0.5, 0.5, 0.414], ["N", 0.6667, 0.8333, 0.414], ["N", 0.5, 0.0, 0.414], ["N", 0.6667, 0.3333, 0.414], ["N", 0.8333, 0.6667, 0.414], ["N", 0.8333, 0.1667, 0.414], ["Ga", 0.0, 0.5, 0.3727], ["Ga", 0.1667, 0.8333, 0.3727], ["Ga", 0.0, 0.0, 0.3727], ["Ga", 0.1667, 0.3333, 0.3727], ["Ga", 0.3333, 0.6667, 0.3727], ["Ga", 0.3333, 0.1667, 0.3727], ["Ga", 0.5, 0.5, 0.3727], ["Ga", 0.6667, 0.8333, 0.3727], ["Ga", 0.5, 0.0, 0.3727], ["Ga", 0.6667, 0.3333, 0.3727], ["Ga", 0.8333, 0.6667, 0.3727], ["Ga", 0.8333, 0.1667, 0.3727], ["N", 0.1667, 0.6667, 0.3592], ["N", 0.3333, 1.0, 0.3592], ["N", 0.1667, 0.1667, 0.3592], ["N", 0.3333, 0.5, 0.3592], ["N", 0.5, 0.8333, 0.3592], ["N", 0.5, 0.3333, 0.3592], ["N", 0.6667, 0.6667, 0.3592], ["N", 0.8333, 1.0, 0.3592], ["N", 0.6667, 0.1667, 0.3592], ["N", 0.8333, 0.5, 0.3592], ["N", 0.0, 0.8333, 0.3592], ["N", 1.0, 0.3333, 0.3592], ["H", 0.3333, 1.0, 0.3377], ["H", 0.1667, 0.1667, 0.3377], ["H", 0.3333, 0.5, 0.3377], ["H", 0.5, 0.8333, 0.3377], ["H", 0.6667, 0.6667, 0.3377], ["H", 0.6667, 0.1667, 0.3377], ["H", 0.8333, 0.5, 0.3377], ["H", 0.0, 0.8333, 0.3377], ["H", 1.0, 0.3333, 0.3377], ["Ga", 0.0015, 0.4972, 0.0005], ["Ga", 0.1613, 0.8306, 0.999], ["Ga", 0.9997, 0.0075, 0.0008], ["Ga", 0.1655, 0.3357, 0.0013], ["Ga", 0.3372, 0.6705, 0.0005], ["Ga", 0.3307, 0.1671, 0.9983], ["Ga", 0.4991, 0.4969, 0.0007], ["Ga", 0.675, 0.8353, 0.0], ["Ga", 0.4999, 0.9959, 0.0036], ["Ga", 0.6647, 0.3326, 0.0011], ["Ga", 0.8315, 0.6642, 0.9991], ["Ga", 0.8258, 0.1631, 0.0009], ["N", 0.167, 0.6666, 0.0132], ["N", 0.3303, 0.997, 0.0121], ["N", 0.1671, 0.1697, 0.014], ["N", 0.3362, 0.5033, 0.0134], ["N", 0.5064, 0.8322, 0.0145], ["N", 0.4973, 0.3299, 0.0142], ["N", 0.6664, 0.6651, 0.0133], ["N", 0.8318, 0.0025, 0.015], ["N", 0.6621, 0.167, 0.0144], ["N", 0.8355, 0.5003, 0.0132], ["N", 0.9955, 0.8345, 0.0122], ["N", 0.9944, 0.3276, 0.014], ["Ga", 0.1668, 0.6668, 0.0546], ["Ga", 0.3321, 1.0, 0.0544], ["Ga", 0.167, 0.1672, 0.0548], ["Ga", 0.3343, 0.5007, 0.0548], ["Ga", 0.5013, 0.8324, 0.0554], ["Ga", 0.4992, 0.3324, 0.0549], ["Ga", 0.6668, 0.6666, 0.0546], ["Ga", 0.833, 0.0003, 0.0554], ["Ga", 0.6668, 0.1675, 0.0556], ["Ga", 0.834, 0.5005, 0.0547], ["Ga", 0.999, 0.8333, 0.0542], ["Ga", 0.9992, 0.3323, 0.055], ["N", 0.0, 0.5, 0.0683], ["N", 0.1667, 0.8333, 0.0683], ["N", 0.0, 0.0, 0.0683], ["N", 0.1667, 0.3333, 0.0683], ["N", 0.3333, 0.6667, 0.0683], ["N", 0.3333, 0.1667, 0.0683], ["N", 0.5, 0.5, 0.0683], ["N", 0.6667, 0.8333, 0.0683], ["N", 0.5, 0.0, 0.0683], ["N", 0.6667, 0.3333, 0.0683], ["N", 0.8333, 0.6667, 0.0683], ["N", 0.8333, 0.1667, 0.0683], ["Ga", 0.0, 0.5, 0.1096], ["Ga", 0.1667, 0.8333, 0.1096], ["Ga", 0.0, 0.0, 0.1096], ["Ga", 0.1667, 0.3333, 0.1096], ["Ga", 0.3333, 0.6667, 0.1096], ["Ga", 0.3333, 0.1667, 0.1096], ["Ga", 0.5, 0.5, 0.1096], ["Ga", 0.6667, 0.8333, 0.1096], ["Ga", 0.5, 0.0, 0.1096], ["Ga", 0.6667, 0.3333, 0.1096], ["Ga", 0.8333, 0.6667, 0.1096], ["Ga", 0.8333, 0.1667, 0.1096], ["N", 0.1667, 0.6667, 0.1231], ["N", 0.3333, 1.0, 0.1231], ["N", 0.1667, 0.1667, 0.1231], ["N", 0.3333, 0.5, 0.1231], ["N", 0.5, 0.8333, 0.1231], ["N", 0.5, 0.3333, 0.1231], ["N", 0.6667, 0.6667, 0.1231], ["N", 0.8333, 1.0, 0.1231], ["N", 0.6667, 0.1667, 0.1231], ["N", 0.8333, 0.5, 0.1231], ["N", 0.0, 0.8333, 0.1231], ["N", 1.0, 0.3333, 0.1231], ["Ga", 0.1667, 0.6667, 0.1644], ["Ga", 0.3333, 1.0, 0.1644], ["Ga", 0.1667, 0.1667, 0.1644], ["Ga", 0.3333, 0.5, 0.1644], ["Ga", 0.5, 0.8333, 0.1644], ["Ga", 0.5, 0.3333, 0.1644], ["Ga", 0.6667, 0.6667, 0.1644], ["Ga", 0.8333, 1.0, 0.1644], ["Ga", 0.6667, 0.1667, 0.1644], ["Ga", 0.8333, 0.5, 0.1644], ["Ga", 0.0, 0.8333, 0.1644], ["Ga", 1.0, 0.3333, 0.1644], ["N", 0.0, 0.5, 0.1779], ["N", 0.1667, 0.8333, 0.1779], ["N", 0.0, 0.0, 0.1779], ["N", 0.1667, 0.3333, 0.1779], ["N", 0.3333, 0.6667, 0.1779], ["N", 0.3333, 0.1667, 0.1779], ["N", 0.5, 0.5, 0.1779], ["N", 0.6667, 0.8333, 0.1779], ["N", 0.5, 0.0, 0.1779], ["N", 0.6667, 0.3333, 0.1779], ["N", 0.8333, 0.6667, 0.1779], ["N", 0.8333, 0.1667, 0.1779], ["Ga", 0.0, 0.5, 0.2192], ["Ga", 0.1667, 0.8333, 0.2192], ["Ga", 0.0, 0.0, 0.2192], ["Ga", 0.1667, 0.3333, 0.2192], ["Ga", 0.3333, 0.6667, 0.2192], ["Ga", 0.3333, 0.1667, 0.2192], ["Ga", 0.5, 0.5, 0.2192], ["Ga", 0.6667, 0.8333, 0.2192], ["Ga", 0.5, 0.0, 0.2192], ["Ga", 0.6667, 0.3333, 0.2192], ["Ga", 0.8333, 0.6667, 0.2192], ["Ga", 0.8333, 0.1667, 0.2192], ["N", 0.1667, 0.6667, 0.2327], ["N", 0.3333, 1.0, 0.2327], ["N", 0.1667, 0.1667, 0.2327], ["N", 0.3333, 0.5, 0.2327], ["N", 0.5, 0.8333, 0.2327], ["N", 0.5, 0.3333, 0.2327], ["N", 0.6667, 0.6667, 0.2327], ["N", 0.8333, 1.0, 0.2327], ["N", 0.6667, 0.1667, 0.2327], ["N", 0.8333, 0.5, 0.2327], ["N", 0.0, 0.8333, 0.2327], ["N", 1.0, 0.3333, 0.2327], ["H", 0.3333, 1.0, 0.2542], ["H", 0.1667, 0.1667, 0.2542], ["H", 0.3333, 0.5, 0.2542], ["H", 0.5, 0.8333, 0.2542], ["H", 0.6667, 0.6667, 0.2542], ["H", 0.6667, 0.1667, 0.2542], ["H", 0.8333, 0.5, 0.2542], ["H", 0.0, 0.8333, 0.2542], ["H", 1.0, 0.3333, 0.2542], ["O", 0.0011, 0.8478, 0.8362], ["O", 0.3562, 0.7207, 0.9626], ["O", 0.8238, 0.7432, 0.7014], ["O", 0.0796, 0.7414, 0.9144], ["O", 0.6133, 0.384, 0.6337], ["O", 0.6477, 0.7239, 0.6706], ["O", 0.572, 0.1673, 0.8257], ["B", 0.6181, 0.7163, 0.6424], ["B", 0.9232, 0.7475, 0.7584], ["O", 0.625, 0.1125, 0.9233], ["B", 0.654, 0.4808, 0.96], ["O", 0.6676, 0.3633, 0.9615], ["B", 0.0187, 0.3538, 0.8046], ["O", 0.8071, 0.784, 0.8666], ["O", 0.0772, 0.1376, 0.7489], ["O", 0.8272, 0.2106, 0.6286], ["B", 0.7715, 0.2655, 0.767], ["O", 0.3611, 0.0047, 0.8666], ["O", 0.6693, 0.299, 0.8842], ["B", 0.8541, 0.9724, 0.9511], ["B", 0.3319, 0.0372, 0.8433], ["B", 0.3501, 0.043, 0.6751], ["B", 0.8366, 0.9627, 0.6413], ["B", 0.6133, 0.9162, 0.7368], ["O", 0.3041, 0.6857, 0.63], ["La", 0.9627, 0.1836, 0.7125], ["O", 0.3374, 0.6303, 0.7033], ["La", 0.7253, 0.7134, 0.8185], ["O", 0.6749, 0.153, 0.7824], ["O", 0.2509, 0.1354, 0.7179], ["O", 0.0114, 0.9818, 0.6972], ["O", 0.4872, 0.2527, 0.7366], ["O", 0.5242, 0.6081, 0.6274], ["O", 0.8971, 0.2858, 0.6706], ["B", 0.4022, 0.1891, 0.7157], ["B", 0.6395, 0.0762, 0.9488], ["B", 0.0483, 0.6749, 0.8882], ["B", 0.0815, 0.0826, 0.8766], ["B", 0.4253, 0.7448, 0.8184], ["O", 0.6509, 0.1068, 0.6683], ["O", 0.0275, 0.9394, 0.8837], ["O", 0.0739, 0.3994, 0.9214], ["La", 0.48, 0.2485, 0.784], ["O", 0.8521, 0.1638, 0.8924], ["O", 0.065, 0.1551, 0.8999], ["B", 0.9477, 0.8567, 0.8608], ["B", 0.0934, 0.4231, 0.949], ["O", 0.7369, 0.8592, 0.962], ["B", 0.2662, 0.6572, 0.687], ["O", 0.9768, 0.2099, 0.8077], ["O", 0.3046, 0.173, 0.9612], ["O", 0.9568, 0.9903, 0.6297], ["O", 0.1004, 0.4183, 0.7311], ["B", 0.3945, 0.8462, 0.9517], ["B", 0.6637, 0.147, 0.8121], ["B", 0.2386, 0.2791, 0.6529], ["O", 0.2988, 0.0604, 0.8192], ["O", 0.7365, 0.9973, 0.7284], ["O", 0.8457, 0.9865, 0.9216], ["O", 0.5284, 0.4779, 0.9619], ["La", 0.8369, 0.3428, 0.9215], ["O", 0.5095, 0.8388, 0.8973], ["O", 0.9845, 0.8487, 0.7379], ["O", 0.4917, 0.8353, 0.7456], ["B", 0.7974, 0.5437, 0.8658], ["O", 0.823, 0.0382, 0.6625], ["B", 0.1891, 0.1228, 0.7456], ["O", 0.3859, 0.3378, 0.6527], ["O", 0.1812, 0.3887, 0.9637], ["O", 0.541, 0.652, 0.7824], ["B", 0.9199, 0.3373, 0.6432], ["O", 0.1484, 0.7831, 0.6299], ["B", 0.8584, 0.5065, 0.757], ["O", 0.0082, 0.4668, 0.9624], ["O", 0.5706, 0.4757, 0.8043], ["B", 0.0228, 0.41, 0.7548], ["B", 0.1563, 0.074, 0.6886], ["B", 0.4966, 0.5128, 0.7862], ["O", 0.3154, 0.8689, 0.9329], ["O", 0.5554, 0.9861, 0.6262], ["O", 0.7465, 0.1092, 0.8274], ["O", 0.2499, 0.0944, 0.7673], ["O", 0.1269, 0.1355, 0.8517], ["O", 0.1627, 0.1973, 0.6759], ["B", 0.5924, 0.3656, 0.8872], ["B", 0.7241, 0.6697, 0.682], ["O", 0.7676, 0.1465, 0.9624], ["La", 0.0829, 0.0481, 0.8034], ["O", 0.707, 0.8472, 0.6288], ["O", 0.748, 0.3765, 0.765], ["O", 0.8301, 0.5647, 0.8388], ["O", 0.4697, 0.3175, 0.8998], ["B", 0.8523, 0.0926, 0.8156], ["O", 0.9905, 0.5283, 0.7574], ["O", 0.9509, 0.7819, 0.7858], ["O", 0.3118, 0.7024, 0.8046], ["O", 0.9759, 0.4207, 0.8212], ["O", 0.9796, 0.0469, 0.9636], ["O", 0.5328, 0.7886, 0.8335], ["O", 0.4016, 0.9686, 0.6622], ["O", 0.102, 0.4164, 0.7809], ["O", 0.5199, 0.9671, 0.9632], ["B", 0.5374, 0.7465, 0.9041], ["O", 0.3815, 0.4128, 0.7722], ["O", 0.8851, 0.2726, 0.755], ["O", 0.7792, 0.6105, 0.9599], ["O", 0.8969, 0.5815, 0.8887], ["O", 0.6956, 0.5381, 0.6737], ["O", 0.8387, 0.9669, 0.8121], ["O", 0.2123, 0.0026, 0.6743], ["B", 0.4648, 0.2945, 0.6391], ["La", 0.8109, 0.738, 0.9152], ["B", 0.5364, 0.0219, 0.6523], ["B", 0.172, 0.8044, 0.9364], ["B", 0.9409, 0.8561, 0.7112], ["La", 0.0576, 0.6583, 0.8191], ["O", 0.1223, 0.6879, 0.8659], ["O", 0.9884, 0.4626, 0.6316], ["B", 0.7048, 0.5197, 0.6455], ["La", 0.5986, 0.0619, 0.8737], ["O", 0.1738, 0.3097, 0.6325], ["O", 0.8289, 0.609, 0.7515], ["La", 0.3003, 0.3049, 0.9287], ["O", 0.7967, 0.6256, 0.6295], ["O", 0.5694, 0.6563, 0.9115], ["O", 0.1907, 0.6893, 0.6716], ["O", 0.4085, 0.1706, 0.6257], ["B", 0.9221, 0.1095, 0.9044], ["B", 0.7845, 0.1438, 0.6588], ["O", 0.1133, 0.8035, 0.9614], ["B", 0.2161, 0.7233, 0.6418], ["O", 0.4413, 0.1592, 0.6905], ["O", 0.6664, 0.506, 0.8771], ["La", 0.3275, 0.5848, 0.7547]]}, "structure_after_r2scan": {"lattice_angstrom": [[9.567, 5.524, 0.0], [-9.567, 5.524, 0.0], [0.0, 0.0, 47.402]], "sites_fractional": [["Ga", 0.001, 0.4946, 0.5927], ["Ga", 0.1644, 0.8255, 0.5925], ["Ga", 0.9969, 0.9965, 0.5918], ["Ga", 0.1725, 0.3296, 0.5943], ["Ga", 0.3297, 0.6678, 0.5926], ["Ga", 0.3378, 0.1631, 0.5905], ["Ga", 0.5049, 0.5185, 0.5925], ["Ga", 0.668, 0.836, 0.5896], ["Ga", 0.4995, 0.9965, 0.5917], ["Ga", 0.66, 0.3363, 0.5911], ["Ga", 0.8331, 0.6624, 0.5913], ["Ga", 0.8303, 0.17, 0.59], ["N", 0.1613, 0.6598, 0.5774], ["N", 0.3316, 0.9931, 0.5783], ["N", 0.1681, 0.1617, 0.5794], ["N", 0.3317, 0.5009, 0.5795], ["N", 0.499, 0.8293, 0.5776], ["N", 0.4986, 0.3439, 0.5785], ["N", 0.6734, 0.6722, 0.5769], ["N", 0.8331, 0.0046, 0.5778], ["N", 0.6626, 0.171, 0.5782], ["N", 0.8335, 0.4946, 0.5787], ["N", 0.9996, 0.8307, 0.5792], ["N", 0.0059, 0.3303, 0.5788], ["Ga", 0.1659, 0.6655, 0.5371], ["Ga", 0.3329, 0.9982, 0.5372], ["Ga", 0.1667, 0.1665, 0.5377], ["Ga", 0.3328, 0.5002, 0.538], ["Ga", 0.4992, 0.8322, 0.5369], ["Ga", 0.5001, 0.3357, 0.5372], ["Ga", 0.6674, 0.6669, 0.5365], ["Ga", 0.8334, 0.0007, 0.5367], ["Ga", 0.6657, 0.1673, 0.537], ["Ga", 0.834, 0.4991, 0.5373], ["Ga", 0.0003, 0.8328, 0.5376], ["Ga", 0.002, 0.3339, 0.5376], ["N", 0.0, 0.5, 0.5236], ["N", 0.1667, 0.8333, 0.5236], ["N", 0.0, 0.0, 0.5236], ["N", 0.1667, 0.3333, 0.5236], ["N", 0.3333, 0.6667, 0.5236], ["N", 0.3333, 0.1667, 0.5236], ["N", 0.5, 0.5, 0.5236], ["N", 0.6667, 0.8333, 0.5236], ["N", 0.5, 0.0, 0.5236], ["N", 0.6667, 0.3333, 0.5236], ["N", 0.8333, 0.6667, 0.5236], ["N", 0.8333, 0.1667, 0.5236], ["Ga", 0.0, 0.5, 0.4823], ["Ga", 0.1667, 0.8333, 0.4823], ["Ga", 0.0, 0.0, 0.4823], ["Ga", 0.1667, 0.3333, 0.4823], ["Ga", 0.3333, 0.6667, 0.4823], ["Ga", 0.3333, 0.1667, 0.4823], ["Ga", 0.5, 0.5, 0.4823], ["Ga", 0.6667, 0.8333, 0.4823], ["Ga", 0.5, 0.0, 0.4823], ["Ga", 0.6667, 0.3333, 0.4823], ["Ga", 0.8333, 0.6667, 0.4823], ["Ga", 0.8333, 0.1667, 0.4823], ["N", 0.1667, 0.6667, 0.4688], ["N", 0.3333, 1.0, 0.4688], ["N", 0.1667, 0.1667, 0.4688], ["N", 0.3333, 0.5, 0.4688], ["N", 0.5, 0.8333, 0.4688], ["N", 0.5, 0.3333, 0.4688], ["N", 0.6667, 0.6667, 0.4688], ["N", 0.8333, 1.0, 0.4688], ["N", 0.6667, 0.1667, 0.4688], ["N", 0.8333, 0.5, 0.4688], ["N", 0.0, 0.8333, 0.4688], ["N", 1.0, 0.3333, 0.4688], ["Ga", 0.1667, 0.6667, 0.4275], ["Ga", 0.3333, 1.0, 0.4275], ["Ga", 0.1667, 0.1667, 0.4275], ["Ga", 0.3333, 0.5, 0.4275], ["Ga", 0.5, 0.8333, 0.4275], ["Ga", 0.5, 0.3333, 0.4275], ["Ga", 0.6667, 0.6667, 0.4275], ["Ga", 0.8333, 1.0, 0.4275], ["Ga", 0.6667, 0.1667, 0.4275], ["Ga", 0.8333, 0.5, 0.4275], ["Ga", 0.0, 0.8333, 0.4275], ["Ga", 1.0, 0.3333, 0.4275], ["N", 0.0, 0.5, 0.414], ["N", 0.1667, 0.8333, 0.414], ["N", 0.0, 0.0, 0.414], ["N", 0.1667, 0.3333, 0.414], ["N", 0.3333, 0.6667, 0.414], ["N", 0.3333, 0.1667, 0.414], ["N", 0.5, 0.5, 0.414], ["N", 0.6667, 0.8333, 0.414], ["N", 0.5, 0.0, 0.414], ["N", 0.6667, 0.3333, 0.414], ["N", 0.8333, 0.6667, 0.414], ["N", 0.8333, 0.1667, 0.414], ["Ga", 0.0, 0.5, 0.3727], ["Ga", 0.1667, 0.8333, 0.3727], ["Ga", 0.0, 0.0, 0.3727], ["Ga", 0.1667, 0.3333, 0.3727], ["Ga", 0.3333, 0.6667, 0.3727], ["Ga", 0.3333, 0.1667, 0.3727], ["Ga", 0.5, 0.5, 0.3727], ["Ga", 0.6667, 0.8333, 0.3727], ["Ga", 0.5, 0.0, 0.3727], ["Ga", 0.6667, 0.3333, 0.3727], ["Ga", 0.8333, 0.6667, 0.3727], ["Ga", 0.8333, 0.1667, 0.3727], ["N", 0.1667, 0.6667, 0.3592], ["N", 0.3333, 1.0, 0.3592], ["N", 0.1667, 0.1667, 0.3592], ["N", 0.3333, 0.5, 0.3592], ["N", 0.5, 0.8333, 0.3592], ["N", 0.5, 0.3333, 0.3592], ["N", 0.6667, 0.6667, 0.3592], ["N", 0.8333, 1.0, 0.3592], ["N", 0.6667, 0.1667, 0.3592], ["N", 0.8333, 0.5, 0.3592], ["N", 0.0, 0.8333, 0.3592], ["N", 1.0, 0.3333, 0.3592], ["H", 0.3333, 1.0, 0.3377], ["H", 0.1667, 0.1667, 0.3377], ["H", 0.3333, 0.5, 0.3377], ["H", 0.5, 0.8333, 0.3377], ["H", 0.6667, 0.6667, 0.3377], ["H", 0.6667, 0.1667, 0.3377], ["H", 0.8333, 0.5, 0.3377], ["H", 0.0, 0.8333, 0.3377], ["H", 1.0, 0.3333, 0.3377], ["Ga", 0.0025, 0.4983, 1.0], ["Ga", 0.1633, 0.8327, 0.9998], ["Ga", 0.0008, 0.0087, 0.0007], ["Ga", 0.167, 0.3369, 0.001], ["Ga", 0.3384, 0.672, 0.9999], ["Ga", 0.3317, 0.1698, 0.9977], ["Ga", 0.501, 0.4983, 0.0005], ["Ga", 0.6764, 0.8358, 0.9996], ["Ga", 0.502, 0.9977, 0.0031], ["Ga", 0.666, 0.3335, 0.001], ["Ga", 0.8348, 0.6664, 0.9987], ["Ga", 0.8275, 0.1645, 0.0001], ["N", 0.1684, 0.6671, 0.0133], ["N", 0.3331, 1.0, 0.0122], ["N", 0.1678, 0.171, 0.0141], ["N", 0.3383, 0.5051, 0.0132], ["N", 0.508, 0.8337, 0.0142], ["N", 0.4993, 0.3318, 0.0142], ["N", 0.6688, 0.6666, 0.0131], ["N", 0.8319, 0.0034, 0.0148], ["N", 0.664, 0.1683, 0.0142], ["N", 0.8372, 0.5018, 0.0132], ["N", 0.9966, 0.8362, 0.0126], ["N", 0.9957, 0.3289, 0.0138], ["Ga", 0.1669, 0.6666, 0.0545], ["Ga", 0.3327, 0.0006, 0.0542], ["Ga", 0.1671, 0.1674, 0.0547], ["Ga", 0.3345, 0.501, 0.0546], ["Ga", 0.5015, 0.8326, 0.0551], ["Ga", 0.4993, 0.3326, 0.0547], ["Ga", 0.6671, 0.6669, 0.0544], ["Ga", 0.8329, 0.0005, 0.0551], ["Ga", 0.6669, 0.1676, 0.0553], ["Ga", 0.8343, 0.5008, 0.0545], ["Ga", 0.9987, 0.8335, 0.0543], ["Ga", 0.9992, 0.3323, 0.0548], ["N", 0.0, 0.5, 0.0683], ["N", 0.1667, 0.8333, 0.0683], ["N", 0.0, 0.0, 0.0683], ["N", 0.1667, 0.3333, 0.0683], ["N", 0.3333, 0.6667, 0.0683], ["N", 0.3333, 0.1667, 0.0683], ["N", 0.5, 0.5, 0.0683], ["N", 0.6667, 0.8333, 0.0683], ["N", 0.5, 0.0, 0.0683], ["N", 0.6667, 0.3333, 0.0683], ["N", 0.8333, 0.6667, 0.0683], ["N", 0.8333, 0.1667, 0.0683], ["Ga", 0.0, 0.5, 0.1096], ["Ga", 0.1667, 0.8333, 0.1096], ["Ga", 0.0, 0.0, 0.1096], ["Ga", 0.1667, 0.3333, 0.1096], ["Ga", 0.3333, 0.6667, 0.1096], ["Ga", 0.3333, 0.1667, 0.1096], ["Ga", 0.5, 0.5, 0.1096], ["Ga", 0.6667, 0.8333, 0.1096], ["Ga", 0.5, 0.0, 0.1096], ["Ga", 0.6667, 0.3333, 0.1096], ["Ga", 0.8333, 0.6667, 0.1096], ["Ga", 0.8333, 0.1667, 0.1096], ["N", 0.1667, 0.6667, 0.1231], ["N", 0.3333, 1.0, 0.1231], ["N", 0.1667, 0.1667, 0.1231], ["N", 0.3333, 0.5, 0.1231], ["N", 0.5, 0.8333, 0.1231], ["N", 0.5, 0.3333, 0.1231], ["N", 0.6667, 0.6667, 0.1231], ["N", 0.8333, 1.0, 0.1231], ["N", 0.6667, 0.1667, 0.1231], ["N", 0.8333, 0.5, 0.1231], ["N", 0.0, 0.8333, 0.1231], ["N", 1.0, 0.3333, 0.1231], ["Ga", 0.1667, 0.6667, 0.1644], ["Ga", 0.3333, 1.0, 0.1644], ["Ga", 0.1667, 0.1667, 0.1644], ["Ga", 0.3333, 0.5, 0.1644], ["Ga", 0.5, 0.8333, 0.1644], ["Ga", 0.5, 0.3333, 0.1644], ["Ga", 0.6667, 0.6667, 0.1644], ["Ga", 0.8333, 1.0, 0.1644], ["Ga", 0.6667, 0.1667, 0.1644], ["Ga", 0.8333, 0.5, 0.1644], ["Ga", 0.0, 0.8333, 0.1644], ["Ga", 1.0, 0.3333, 0.1644], ["N", 0.0, 0.5, 0.1779], ["N", 0.1667, 0.8333, 0.1779], ["N", 0.0, 0.0, 0.1779], ["N", 0.1667, 0.3333, 0.1779], ["N", 0.3333, 0.6667, 0.1779], ["N", 0.3333, 0.1667, 0.1779], ["N", 0.5, 0.5, 0.1779], ["N", 0.6667, 0.8333, 0.1779], ["N", 0.5, 0.0, 0.1779], ["N", 0.6667, 0.3333, 0.1779], ["N", 0.8333, 0.6667, 0.1779], ["N", 0.8333, 0.1667, 0.1779], ["Ga", 0.0, 0.5, 0.2192], ["Ga", 0.1667, 0.8333, 0.2192], ["Ga", 0.0, 0.0, 0.2192], ["Ga", 0.1667, 0.3333, 0.2192], ["Ga", 0.3333, 0.6667, 0.2192], ["Ga", 0.3333, 0.1667, 0.2192], ["Ga", 0.5, 0.5, 0.2192], ["Ga", 0.6667, 0.8333, 0.2192], ["Ga", 0.5, 0.0, 0.2192], ["Ga", 0.6667, 0.3333, 0.2192], ["Ga", 0.8333, 0.6667, 0.2192], ["Ga", 0.8333, 0.1667, 0.2192], ["N", 0.1667, 0.6667, 0.2327], ["N", 0.3333, 1.0, 0.2327], ["N", 0.1667, 0.1667, 0.2327], ["N", 0.3333, 0.5, 0.2327], ["N", 0.5, 0.8333, 0.2327], ["N", 0.5, 0.3333, 0.2327], ["N", 0.6667, 0.6667, 0.2327], ["N", 0.8333, 1.0, 0.2327], ["N", 0.6667, 0.1667, 0.2327], ["N", 0.8333, 0.5, 0.2327], ["N", 0.0, 0.8333, 0.2327], ["N", 1.0, 0.3333, 0.2327], ["H", 0.3333, 1.0, 0.2542], ["H", 0.1667, 0.1667, 0.2542], ["H", 0.3333, 0.5, 0.2542], ["H", 0.5, 0.8333, 0.2542], ["H", 0.6667, 0.6667, 0.2542], ["H", 0.6667, 0.1667, 0.2542], ["H", 0.8333, 0.5, 0.2542], ["H", 0.0, 0.8333, 0.2542], ["H", 1.0, 0.3333, 0.2542], ["O", 0.9737, 0.8558, 0.837], ["O", 0.359, 0.7258, 0.9623], ["O", 0.8531, 0.7383, 0.7001], ["O", 0.0771, 0.7438, 0.9165], ["O", 0.6242, 0.3786, 0.6335], ["O", 0.6721, 0.7202, 0.6707], ["O", 0.5542, 0.1522, 0.823], ["B", 0.6316, 0.7114, 0.643], ["B", 0.9365, 0.7598, 0.759], ["O", 0.6288, 0.1156, 0.9224], ["B", 0.6586, 0.4822, 0.9601], ["O", 0.6704, 0.3644, 0.9616], ["B", 0.0386, 0.3753, 0.8068], ["O", 0.7842, 0.7923, 0.8679], ["O", 0.0889, 0.1408, 0.7506], ["O", 0.8333, 0.2084, 0.6288], ["B", 0.7782, 0.2725, 0.7669], ["O", 0.3652, 0.0219, 0.8697], ["O", 0.6759, 0.307, 0.8828], ["B", 0.8562, 0.9729, 0.9507], ["B", 0.303, 0.9921, 0.8464], ["B", 0.3605, 0.0407, 0.6769], ["B", 0.8437, 0.9604, 0.6417], ["B", 0.6308, 0.9213, 0.7356], ["O", 0.307, 0.6839, 0.6301], ["La", 0.9792, 0.1912, 0.7138], ["O", 0.3415, 0.6294, 0.7025], ["La", 0.734, 0.7299, 0.8176], ["O", 0.6738, 0.1594, 0.7808], ["O", 0.2612, 0.136, 0.7197], ["O", 0.0227, 0.9851, 0.6974], ["O", 0.4991, 0.2758, 0.736], ["O", 0.5342, 0.6028, 0.6285], ["O", 0.905, 0.2842, 0.6706], ["B", 0.412, 0.1944, 0.7167], ["B", 0.643, 0.0809, 0.948], ["B", 0.0452, 0.6915, 0.8895], ["B", 0.0904, 0.0786, 0.8782], ["B", 0.4169, 0.7867, 0.8165], ["O", 0.659, 0.1048, 0.6685], ["O", 0.0122, 0.9335, 0.8849], ["O", 0.0812, 0.404, 0.9211], ["La", 0.4988, 0.2707, 0.7832], ["O", 0.8588, 0.165, 0.8918], ["O", 0.0702, 0.1556, 0.9], ["B", 0.9254, 0.8607, 0.8625], ["B", 0.0965, 0.4268, 0.9489], ["O", 0.7382, 0.856, 0.9612], ["B", 0.2701, 0.6566, 0.6865], ["O", 0.9971, 0.2314, 0.8115], ["O", 0.3082, 0.1877, 0.9611], ["O", 0.9632, 0.9879, 0.6298], ["O", 0.1074, 0.4224, 0.7318], ["B", 0.3962, 0.8518, 0.9515], ["B", 0.6588, 0.1483, 0.8106], ["B", 0.2534, 0.2803, 0.6536], ["O", 0.2477, 0.9569, 0.8221], ["O", 0.7555, 0.0009, 0.7279], ["O", 0.8471, 0.9872, 0.9215], ["O", 0.5351, 0.484, 0.9617], ["La", 0.8434, 0.3451, 0.9197], ["O", 0.4972, 0.8368, 0.8969], ["O", 0.0027, 0.8555, 0.7379], ["O", 0.5079, 0.8405, 0.7436], ["B", 0.7985, 0.5549, 0.8661], ["O", 0.8311, 0.0366, 0.6628], ["B", 0.2026, 0.1288, 0.7477], ["O", 0.4002, 0.3359, 0.6539], ["O", 0.1854, 0.3953, 0.9639], ["O", 0.5315, 0.6636, 0.7876], ["B", 0.9246, 0.3356, 0.6433], ["O", 0.1551, 0.7859, 0.6299], ["B", 0.8704, 0.5166, 0.7575], ["O", 0.0088, 0.4684, 0.9618], ["O", 0.5801, 0.4909, 0.8047], ["B", 0.0309, 0.4166, 0.7557], ["B", 0.1666, 0.0757, 0.6894], ["B", 0.498, 0.5257, 0.7886], ["O", 0.3151, 0.8757, 0.9337], ["O", 0.5616, 0.9864, 0.6262], ["O", 0.7591, 0.1388, 0.8263], ["O", 0.2668, 0.1082, 0.7702], ["O", 0.1578, 0.1324, 0.8546], ["O", 0.1768, 0.2006, 0.6767], ["B", 0.5975, 0.3707, 0.8874], ["B", 0.7491, 0.6652, 0.6816], ["O", 0.771, 0.1497, 0.9618], ["La", 0.0922, 0.0574, 0.806], ["O", 0.7134, 0.8438, 0.6293], ["O", 0.7585, 0.3865, 0.7651], ["O", 0.8322, 0.5775, 0.8393], ["O", 0.4793, 0.3232, 0.9017], ["B", 0.8655, 0.1172, 0.8163], ["O", 0.0012, 0.5364, 0.7574], ["O", 0.9586, 0.7996, 0.7862], ["O", 0.3083, 0.7212, 0.8011], ["O", 0.0064, 0.4495, 0.8234], ["O", 0.9791, 0.0497, 0.9639], ["O", 0.5168, 0.8522, 0.8332], ["O", 0.4099, 0.9672, 0.6628], ["O", 0.1118, 0.4266, 0.7814], ["O", 0.5232, 0.9721, 0.9627], ["B", 0.4971, 0.7279, 0.9036], ["O", 0.3901, 0.4267, 0.773], ["O", 0.8941, 0.279, 0.7564], ["O", 0.7834, 0.6121, 0.9595], ["O", 0.8945, 0.5973, 0.8894], ["O", 0.7164, 0.5317, 0.6735], ["O", 0.8466, 0.9896, 0.8119], ["O", 0.224, 0.0045, 0.6755], ["B", 0.4755, 0.2917, 0.6394], ["La", 0.7664, 0.7238, 0.9153], ["B", 0.5444, 0.0207, 0.6526], ["B", 0.1718, 0.8105, 0.9376], ["B", 0.959, 0.8581, 0.711], ["La", 0.0669, 0.6841, 0.8201], ["O", 0.1223, 0.7153, 0.8671], ["O", 0.9909, 0.461, 0.6315], ["B", 0.7183, 0.5138, 0.6452], ["La", 0.596, 0.0628, 0.8719], ["O", 0.1915, 0.3109, 0.6325], ["O", 0.8414, 0.6204, 0.7532], ["La", 0.3071, 0.3183, 0.9277], ["O", 0.8042, 0.6217, 0.6289], ["O", 0.5148, 0.6274, 0.911], ["O", 0.1937, 0.6893, 0.6715], ["O", 0.4153, 0.1689, 0.6255], ["B", 0.9264, 0.109, 0.9042], ["B", 0.7932, 0.1421, 0.6592], ["O", 0.1166, 0.811, 0.9629], ["B", 0.2206, 0.7241, 0.6419], ["O", 0.4522, 0.1531, 0.693], ["O", 0.6649, 0.5116, 0.8774], ["La", 0.3326, 0.595, 0.7552]]}, "definitions": "The barrier for holes is the channel's valence edge less the insulator's, and that for electrons is the insulator's conduction edge less the channel's. By our own rule, the glass's valence edge passes over one filled level for every 20 anions, which in oxides usually puts it 0.2 to 0.7 eV under the highest, and with nitrogen can put it further. Its conduction edge passes over up to as many empty levels that are spread over fewer than ten atoms.", "run_times": ["r²SCAN and HSE06 on the channel's crystal (4 atoms): 11 s on 16 vCPUs (Intel Xeon).", "melt, quench and vibrations of the glass with PET-MAD, 6 runs (125 atoms): 1,100 to 3,054 s each on 4 vCPUs (AMD EPYC, Intel Xeon).", "r²SCAN relaxation of the glass in the DFT code, 6 runs (125 atoms): 341 to 1,145 s each on 16 vCPUs (AMD EPYC, Intel Xeon).", "levels of the glass in the DFT code, once with HSE06 and twice with dielectric-dependent PBE0, 6 runs (125 atoms): 296 to 749 s each on 16 vCPUs (AMD EPYC, Intel Xeon).", "melt and quench of the insulator on the channel with PET-MAD, 10 runs (302 atoms): 849 to 2,115 s each on 16 vCPUs (AMD EPYC, Intel Xeon).", "r²SCAN relaxation of the stack in the DFT code, 10 runs (392 atoms): 367 to 1,324 s each on 16 vCPUs (AMD EPYC, Intel Xeon)."]}